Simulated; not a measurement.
{"formula": "Cs3Al2Bi3", "space_group": "P2_1/m", "property": "spin–orbit splittings at the band edges", "method": {"name": "r²SCAN with spin–orbit coupling", "program": "dft", "known_error": "In our tests on 11 semiconductors with no atom heavier than tellurium, r²SCAN's split-off energies were typically 5% under the measured ones (in Carrier and Wei, arXiv:cond-mat/0403409), while its gaps are usually too narrow, and its spin splittings have had only one test against measurement (Sakano et al., arXiv:1205.3005)."}, "notes": ["The bands, and so the gap, were made self-consistent with spin–orbit coupling, with no atom moved.", "The crystal has an inversion, which with time reversal keeps every level twofold, so no band's spins are split.", "Coordinates of k are in the reciprocal axes of the conventional cell.", "The remaining notes are on the crystal's structure and ground state.", "The ground state's two gaps alone don't show whether spin–orbit coupling has inverted the bands.", "Without spin–orbit coupling, the gap in r²SCAN+rVV10 of a compound of Pb, Bi or Po can be far wider than the real one, as it is in PbTe and Bi₂Te₃.", "With spin–orbit coupling a gap in r²SCAN+rVV10 is usually too narrow, unless the bands are inverted, so it needn't be nearer the real one than the gap without."], "caution": "Some of these results are doubtful; see the notes after them.", "values": {"r²SCAN_gap_without_the_coupling_eV": 0.84, "r²SCAN_gap_with_the_coupling_eV": 0.46, "valence_top_at": "Γ", "conduction_bottom_at": "zone-boundary point k = (0.5, 0, 0)", "valence_spin_splitting_meV": 0, "valence_spin_splitting_coefficient_α_eV_Å": 0, "conduction_spin_splitting_meV": 0, "conduction_spin_splitting_coefficient_α_eV_Å": 0}, "structure": {"cell": {"a": 8.665, "b": 6.495, "c": 11.852, "beta": 109.6}, "sites": [["Cs", "2e", 0.0384, 0.25, 0.146], ["Cs", "2e", 0.3496, 0.25, 0.9393], ["Cs", "2e", 0.9579, 0.25, 0.5964], ["Al", "4f", 0.4863, 0.0013, 0.3461], ["Bi", "2e", 0.3106, 0.25, 0.4631], ["Bi", "2e", 0.6845, 0.25, 0.2655], ["Bi", "2e", 0.7245, 0.25, 0.8275]], "relaxed_in": "r²SCAN+rVV10", "starting_structure": "a guess, made by putting other elements into another crystal's structure, and relaxing or resizing it with learned potentials"}, "ground_state": {"method": "r²SCAN+rVV10", "program": "dft", "energy_above_hull_meV_per_atom": 0, "magnetic_order": "none"}, "notes_on_the_results": {"notes": ["In so narrow a gap the coupling may have inverted the bands, which this calculation doesn't check.", "Without the coupling, neither edge is a threefold level that lies clear of the other bands, so no split-off energy is given."]}, "run_times": {"this_property": ["r²SCAN single point (16 atoms, 18 k-points): 18 s on 4 vCPUs (Intel Xeon).", "r²SCAN single point (16 atoms, 72 k-points): 6 s on 16 vCPUs (AMD EPYC).", "r²SCAN single point with band energies, 3 runs (16 atoms, 36 k-points): from 8 s (bands at 28 k-points) to 16 s (bands at 97 k-points) on 16 vCPUs, summing to 39 s.", "r²SCAN+SOC single point with band energies (16 atoms, 36 k-points, with a search for the band edges over many further k-points): 18 s on 16 vCPUs (AMD EPYC).", "Together these used 18 vCPU-minutes."]}}